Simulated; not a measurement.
{"formula": "Nb2Cr2C3", "space_group": "C2/m", "property": "surface energy and work function", "of": {"face": "(1 0 0)", "terminations": ["C, with Nb at 1.11 Å beneath it as cut", "Nb, with Cr at 0.40 Å beneath it as cut"]}, "method": {"name": "r²SCAN on a slab", "program": "dft", "known_error": "In our r²SCAN tests on four faces of Fe and Ni, work functions were 0.25 to 1.0 eV too low, and Fe's mean surface energy matched measurement; other magnets' are untested."}, "notes": ["The slab was started in the crystal's magnetic order, and no other was tried at the face.", "The surface stress is rough: in our test on one face of a metal, it went from 0.8 to 1.9 N/m with the mesh and the thickness.", "The moments are sizes, for each element's outermost atoms, however deep those lie. Each is within a sphere whose radius is about 0.4 of its atom's shortest bond, so a change in that bond at the face changes the value by that alone.", "The cut breaks 25.3 Nb–Cr (3.05 Å), 12.6 Nb–C (2.23 Å), 12.6 Nb–Nb (3.23 to 3.57 Å) and 6.3 Cr–C (1.96 Å) bonds per nm², for the two new faces together.", "The slab's two sides differ, so its energy and stress are their means, and any pair of numbers is in the order of the terminations.", "The slab is bare and stoichiometric. A learned potential (PET-OMat) chose its cut and starting positions, from which r²SCAN relaxed it, with its middle held. A reconstruction may have been missed, and no other thickness was tried.", "The remaining notes are on the crystal's structure and ground state.", "r²SCAN can give a metal moments that are too large, or that the real one lacks, and can choose the wrong order."], "structure": {"cell": {"a": 10.358, "b": 3.085, "c": 5.13, "beta": 108.28}, "sites": [["Nb", "4i", 0.387, 0, 0.1561], ["Cr", "4i", 0.1542, 0, 0.3408], ["C", "2a", 0, 0, 0], ["C", "4i", 0.2456, 0, 0.7432]], "relaxed_in": "r²SCAN", "starting_structure": "a calculated one from the Alexandria database", "slab": {"atoms": 28, "thickness_A": 19.7, "surface_cell": {"a": 3.09, "b": 5.13, "gamma": 90.0}}}, "values": {"mean_surface_energy_J_per_m2": 3.15, "work_function_eV": [5.4, 4.5], "mean_tensile_surface_stress_averaged_over_directions_N_per_m": -0.3, "outer_atoms_move_out_from_slab_middle_A": [{"C": -0.19}, {"Nb": -0.12}], "moment_within_spheres_of_topmost_atoms_μB": [{"Cr": 0.69}, {"Cr": 2.15}], "their_moment_within_spheres_in_the_crystal_μB": [{"Cr": 1.2}, {"Cr": 1.2}]}, "ground_state": {"method": "r²SCAN", "program": "dft", "energy_above_hull_meV_per_atom": 0, "magnetic_order": "antiferromagnetic"}, "notes_on_the_results": {"notes": ["Another cut of this face gives 2.98 J/m²."]}, "run_times": {"this_property": ["The learned potential PET-OMat, first guess at the structure, which DFT may not use (14 atoms): 9 s on 4 vCPUs (AMD EPYC).", "The learned potential PET-OMat, screening and relaxations of candidate slabs, 4 runs: from 72 s (at most 96 atoms, 1 face) to 3.6 min (at most 96 atoms, 14 faces) on 16 vCPUs (AMD EPYC), summing to 8.8 min.", "r²SCAN relaxation in a fixed cell, 4 runs (spin-polarised, cell with vacuum, 6 steps): from 85 s (42 atoms, 48 k-points) to 2.6 min (56 atoms, 48 k-points) on 16 vCPUs (AMD EPYC), summing to 8.7 min.", "r²SCAN single point, 8 runs (spin-polarised): from 34 s (14 atoms, 1,512 k-points) to 4.0 min (70 atoms, 50 k-points, cell with vacuum) on 16 vCPUs (AMD EPYC), summing to 13 min.", "Together these used 8.3 vCPU-hours.", "These runs were for 4 cuts of its faces together."]}}